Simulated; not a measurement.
{"formula": "NbVSi", "space_group": "Pnma", "property": "optical response and colour of a metal", "method": {"name": "r²SCAN", "program": "dft", "known_error": "In our tests on 21 metals, its reflectance near 633 nm missed the measured one by 4 percentage points in the median, but by 19 to 28 in copper, TiN and AuAl₂, and in an earlier test by 38 in VN."}, "notes": ["The spectrum is that of independent particles, without local fields or spin–orbit coupling. The free electrons' damping isn't calculated, but taken as 0.1 eV. The transitions between bands are smeared by 0.1 eV, and their lifetimes, which would smooth peaks and dips, are left out.", "A reflectance is a flat surface's at normal incidence, and the colour is that of its mirror reflection in daylight. They and ε are means over polarisations. The film is free-standing and has that mean ε, and the sunlight is AM1.5G. The sphere is far smaller than the wavelength, and a value for a range is a mean over photon energy.", "The lowest plasmon is taken as the first energy at which ε₁ rises through zero with an ε₂ under 2, or under 5 if that zero is sharp. The strongest peak of energy loss can lie far higher. Over 8 eV ε₁ often grazes zero, so the plasmon can be many eV wide, and another zero could have counted. Its energy hasn't been tested against measurement."], "structure": {"cell": {"a": 6.535, "b": 3.397, "c": 7.916}, "sites": [["Nb", "4c", 0.0465, 0.25, 0.1686], ["V", "4c", 0.1291, 0.25, 0.5604], ["Si", "4c", 0.2526, 0.25, 0.862]], "relaxed_in": "r²SCAN", "starting_structure": "a calculated one from the Open Quantum Materials Database"}, "values": {"unscreened_plasma_energy_of_free_electrons_eV": 3.15, "least_unscreened_plasma_energy_over_polarisations_eV": 2.71, "polarisation_of_plasmon_and_onset": "along a", "lowest_plasmon_eV": 20.16, "interband_onset_eV": null, "reflectance_percent": {"450 nm": 51, "550 nm": 51, "633 nm": 55, "650 nm": 55}, "permittivity_at_633_nm": {"ε1": 2.6, "ε2": 23}, "interband_ε2": {"0.5 eV": 62, "0.75 eV": 52, "1 eV": 38, "1.25 eV": 32, "1.5 eV": 31, "2 eV": 23, "3 eV": 19, "5 eV": 9.2}, "colour_CIELAB": {"L*": 77, "a*": 2, "b*": 1, "C*": 2}, "sunlight_absorbed_by_an_opaque_piece_percent": 43, "daylight_through_a_10_nm_film_percent": 22, "width_of_hyperbolic_range_eV": 0.0, "absorption_of_a_small_sphere_in_water_um2_per_um3": {"400 to 700 nm": 12, "700 to 1350 nm": 4.4}, "mean_interband_ε2_from_800_to_2500_nm": 42}, "ground_state": {"method": "r²SCAN", "program": "dft", "energy_above_hull_meV_per_atom": 0, "magnetic_order": "none"}, "notes_on_the_results": {"notes": ["The free electrons' plasma energy is 3.15 eV (3.4 along a, 2.7 along b and 3.2 along c). The plasmon is given for light polarised along a, where the crystal conducts best. That polarisation's ε₁ first rises through zero at 1.32 eV, but with an ε₂ of 30 that is too damped to count as a plasmon. The lowest zero that is sharp, or has little loss, is the plasmon at 20.16 eV.", "Up to 8 eV, the mean ε₂ of the transitions between bands has a local peak of 9.3 at 6.3 eV. For light polarised along a, the ε₂ of the transitions between bands is already over 1 at 0.3 eV, the lowest energy that is looked at, so no onset is given. A clear window, in which it stays under 1 just above the plasmon, is looked for only where the plasmon lies under 5 eV.", "The absorption of a small sphere of it in water has no strong, clear peak between 0.5 and 5 eV, but rises to 54 μm² per μm³ by 5 eV. The sphere's plasmon needs ε₁ near −3.5 and a small ε₂.", "From 0.36 eV to 1.32 eV, ε₁ is negative for one polarisation and positive for another, and that is the widest of several such stretches. But to count as hyperbolic it has to be larger in size than ε₂ in both, and no such range is 0.05 eV wide. Within that stretch it comes nearest at 0.92 eV, where ε is −10 + 46i along a, 12 + 42i along b and 1.7 + 42i along c."]}, "run_times": {"this_property": ["r²SCAN single point with independent-particle optics (12 atoms, 360 k-points, 180-point k-mesh for the optics, 156 bands, k·p interpolation between the k-points): 2.1 min on 4 vCPUs (AMD EPYC)."]}}